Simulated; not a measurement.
{"material": "amorphous SiO₂/largely crystalline HfO₂ with an oxide layer of 50% Ge and 50% V, at 3.6×10¹⁴ cations/cm²", "family": "thinner and thicker dipole layers between amorphous silica and largely crystalline hafnia", "design": {"dopant": "V", "codopant": "Ge", "share": 50, "cations": 4}, "added_cations_1e14_per_cm2": {"Ge": 1.81, "V": 1.81}, "method": "Learned potentials made this structure. NEP89 quenched the two films, and PET-MAD relaxed them, and then, with every mass set to 25 u, melted the middle of the stack at 5000 K, held it at 3200 K for 4.5 ps, cooled it to 1400 K in 9 ps and then to 100 K, and relaxed it. r²SCAN at 500 eV (PAW, Γ point, dipole correction) then relaxed it for up to 12 steps, towards 0.12 eV/Å. Atoms tagged 0 stayed where the potentials put them, and those tagged 2 moved as one body. The undoped stacks' and crystalline oxides' values were calculated beforehand in the DFT code, with the same PAW files. A threshold shift is the vacuum step of a blank, which is the same stack with a layer of HfO₂, less this stack's. The blank's layer has as many cations as this one. What HSE06 adds to the blank is taken from a blank with eight. No cell was tested for whether bonds still join the silica to the hafnia.", "check_against_measurements": "At this dose the method failed its check. With La, Al and Y, mean shifts from the blank were 0.165 V off, where predicting no shift gives 0.166, though the three came out in the measured order. From the stack with no layer, which wasn't the check's zero, they were 0.05 V off. The measured values were interpolated or scaled from other doses, and the other elements and quantities are unchecked at this one. No measured shift was compared for Ge. No measured shift was compared for V.", "limits": "There is no silicon channel, gate metal or fixed charge, and the layer was put at the interface by hand. The potentials have no explicit long-range electrostatics. PET-MAD's energies favour large dipoles more than r²SCAN's do, so it probably exaggerates differences between layers. The slab's free faces can set its gap. The melt's height is fixed by an assumed volume for each oxide, which the added thickness mostly repeats.", "note": "This is one small glass. Its step scatters from glass to glass by 0.6 to 1.2 V, depending on the layer, so only the mean of many is a prediction. A state's shares are as the DFT code divides it among the atoms, and another division would give other shares.", "zero_of_the_shifts": "The blank only adds HfO₂ to HfO₂, which should shift nothing, yet its vacuum step lies 0.21 ± 0.05 V from that of the stack with no layer, for an unknown cause. So the zero of these shifts is unsure by about that much, and those from the blank were mostly more negative than the measured ones. This layer's mean shift is negative from the blank and positive from the stack with no layer, so the calculation doesn't show which way it moves a threshold.", "threshold_shift_of_all_cells_V": {"mean": -0.14, "standard_error": 0.072, "cells": 121, "mean_from_the_stack_with_no_layer": 0.063}, "r2SCAN": {"vacuum_step_hafnia_less_silica_eV": -0.961, "slab_gap_eV": 2.407, "highest_filled_state_shares": {"O": 0.95, "Si": 0.0, "Hf": 0.04, "Ge": 0.0, "V": 0.0}, "lowest_empty_state_shares": {"O": 0.29, "Si": 0.01, "Hf": 0.01, "Ge": 0.01, "V": 0.68}, "threshold_shift_V": 0.297, "largest_force_left_eV_per_angstrom": 0.072, "dopants": {"Ge": {"effective_coordination_number": 3.91, "oxygen_bond_angstrom": 1.741, "share_of_its_oxygens_on_Si": 0.62, "share_of_its_oxygens_on_Hf": 0.38}, "V": {"effective_coordination_number": 3.84, "oxygen_bond_angstrom": 1.733, "share_of_its_oxygens_on_Si": 0.22, "share_of_its_oxygens_on_Hf": 0.78}}, "Si_O_Si_bridges": 44, "oxygens_on_one_Si": 8, "O_O_bonds": 0}, "structure_from_the_learned_potentials": {"cell_angstrom": [10.5, 10.5, 28.0], "elements": "O O O O O O O O O Si O O Si Si O Si Si Si O O O O O O O Si O O O O O Si O O O O O O O O O O Si Si Si O Si O O O Si O O O Si Si O O Si Si Si O Si O Si Si O O Si O Si Si O Hf O O Hf Hf Hf O O Hf Hf O O O O Hf O O O O Hf Hf Hf Hf Hf O O O O Hf Hf O O O Hf O Hf O O O Hf Hf O O Hf O O Hf O Hf O O O Hf Hf O O O O O O Hf O O O O O O O O O O Ge V O O O O O O Ge O V O O", "tags": "0110111011010100010100100010011100100001110011011111110100010000010011112111221212211112112211111122211222221222112122222212122111112212221211111111111111111", "positions_angstrom": [[2.528, 2.356, 7.715], [2.883, 8.111, 10.868], [9.394, 0.514, 10.66], [9.384, 2.866, 5.442], [2.831, 3.075, 12.059], [0.603, 4.29, 11.633], [9.531, 9.021, 12.878], [5.701, 1.542, 8.1], [4.39, 1.821, 10.39], [1.691, 7.875, 9.846], [9.777, 0.232, 5.712], [0.967, 6.539, 10.346], [1.121, 2.605, 8.489], [4.293, 10.169, 13.754], [4.651, 5.591, 5.172], [5.046, 5.304, 8.327], [5.757, 1.38, 6.487], [9.773, 9.677, 9.768], [10.267, 6.33, 7.528], [8.656, 2.835, 12.068], [6.161, 8.542, 7.83], [0.676, 4.146, 8.332], [4.971, 6.627, 11.755], [8.3, 8.687, 6.16], [2.06, 7.514, 8.313], [2.782, 2.344, 6.096], [4.312, 8.812, 12.911], [6.246, 7.569, 5.387], [6.214, 5.723, 7.295], [8.925, 8.47, 10.444], [0.831, 9.254, 9.924], [10.385, 5.565, 10.992], [2.756, 3.814, 5.408], [6.211, 10.37, 6.013], [6.952, 2.361, 10.202], [10.495, 1.789, 7.648], [9.468, 9.701, 8.166], [2.093, 6.323, 6.003], [4.251, 1.66, 5.874], [5.305, 8.836, 10.356], [1.285, 2.249, 10.038], [6.909, 6.81, 9.918], [6.706, 8.83, 6.333], [8.045, 3.649, 6.029], [4.345, 8.111, 11.483], [4.93, 2.76, 16.89], [3.29, 5.213, 5.991], [8.568, 0.737, 13.303], [0.451, 1.76, 12.404], [4.617, 6.711, 9.003], [4.145, 2.126, 11.974], [5.351, 4.034, 9.252], [7.346, 7.529, 12.382], [9.606, 6.432, 12.085], [1.117, 7.121, 7.042], [9.413, 1.39, 12.042], [1.428, 1.684, 5.448], [7.371, 4.934, 5.2], [9.78, 4.975, 8.294], [1.315, 2.854, 11.552], [6.162, 5.963, 5.689], [6.855, 2.518, 6.052], [9.676, 9.382, 6.596], [8.59, 4.231, 7.469], [10.389, 1.69, 6.016], [5.813, 7.801, 9.204], [3.717, 4.89, 7.521], [0.492, 8.458, 6.35], [6.554, 6.423, 11.479], [9.324, 5.148, 9.826], [5.541, 2.418, 9.418], [8.876, 7.873, 11.95], [3.627, 9.052, 22.828], [3.533, 4.249, 17.546], [1.983, 0.429, 17.208], [5.54, 2.756, 12.576], [1.878, 2.651, 22.397], [1.879, 7.9, 22.395], [8.86, 5.667, 15.553], [7.13, 6.611, 22.764], [2.275, 8.456, 17.852], [3.627, 5.236, 21.297], [5.378, 7.899, 22.396], [5.879, 0.136, 13.847], [3.745, 0.228, 19.071], [3.577, 2.84, 19.012], [7.218, 2.556, 18.292], [0.132, 10.486, 21.297], [8.922, 10.139, 17.565], [9.731, 7.158, 14.663], [0.126, 3.801, 22.821], [5.377, 9.366, 21.008], [1.83, 1.734, 18.733], [5.366, 1.538, 18.638], [5.568, 6.602, 18.698], [0.452, 9.548, 17.46], [6.691, 3.715, 16.68], [7.095, 5.35, 19.197], [0.129, 6.612, 22.764], [3.63, 1.361, 22.77], [1.879, 4.115, 21.006], [7.101, 9.203, 17.578], [3.728, 9.713, 17.172], [8.881, 9.37, 21.004], [1.88, 1.389, 20.816], [8.882, 6.641, 20.81], [8.878, 2.649, 22.39], [0.129, 9.053, 22.821], [8.894, 1.378, 18.653], [7.126, 3.8, 22.817], [5.375, 1.387, 20.81], [7.13, 1.36, 22.761], [8.808, 6.414, 18.665], [1.669, 6.67, 18.618], [5.378, 6.638, 20.812], [7.066, 0.183, 19.189], [5.377, 2.65, 22.391], [8.878, 4.118, 21.002], [8.884, 1.39, 20.808], [0.128, 5.235, 21.295], [1.881, 6.637, 20.812], [7.129, 10.484, 21.295], [0.253, 0.228, 19.174], [3.628, 3.802, 22.823], [1.746, 3.112, 17.128], [7.127, 5.235, 21.295], [3.628, 10.484, 21.301], [0.119, 5.483, 19.218], [5.133, 8.176, 17.509], [10.474, 2.738, 18.827], [2.17, 5.638, 17.069], [5.616, 0.138, 17.151], [1.881, 9.364, 21.004], [8.88, 7.902, 22.392], [7.231, 7.904, 19.058], [3.628, 6.61, 22.767], [0.129, 1.36, 22.767], [5.376, 4.116, 21.001], [10.379, 7.742, 18.183], [7.129, 9.051, 22.821], [0.222, 9.652, 15.484], [10.463, 4.356, 15.489], [5.356, 5.224, 17.174], [3.679, 9.92, 15.187], [9.501, 8.843, 14.628], [10.454, 3.451, 16.941], [8.041, 7.065, 16.834], [7.04, 4.95, 11.807], [7.192, 1.892, 15.463], [9.613, 2.061, 16.616], [7.88, 9.501, 15.292], [8.888, 4.638, 17.37], [7.012, 3.244, 11.706], [3.681, 0.833, 12.819], [7.366, 0.557, 14.532], [3.66, 5.682, 19.139], [7.307, 4.64, 15.038]]}, "structure_after_r2SCAN": {"cell_angstrom": [10.5, 10.5, 28.0], "elements": "O O O O O O O O O Si O O Si Si O Si Si Si O O O O O O O Si O O O O O Si O O O O O O O O O O Si Si Si O Si O O O Si O O O Si Si O O Si Si Si O Si O Si Si O O Si O Si Si O Hf O O Hf Hf Hf O O Hf Hf O O O O Hf O O O O Hf Hf Hf Hf Hf O O O O Hf Hf O O O Hf O Hf O O O Hf Hf O O Hf O O Hf O Hf O O O Hf Hf O O O O O O Hf O O O O O O O O O O Ge V O O O O O O Ge O V O O", "tags": "0110111011010100010100100010011100100001110011011111110100010000010011112111221212211112112211111122211222221222112122222212122111112212221211111111111111111", "positions_angstrom": [[2.528, 2.356, 7.715], [2.937, 8.087, 10.897], [9.503, 0.548, 10.64], [9.384, 2.866, 5.442], [2.951, 2.983, 12.078], [0.744, 4.294, 11.602], [9.893, 8.843, 12.979], [5.701, 1.542, 8.1], [4.574, 1.728, 10.515], [1.745, 7.89, 9.855], [9.777, 0.232, 5.712], [0.983, 6.576, 10.348], [1.121, 2.605, 8.489], [4.667, 10.136, 13.914], [4.651, 5.591, 5.172], [5.046, 5.304, 8.327], [5.757, 1.38, 6.487], [9.85, 9.694, 9.765], [10.267, 6.33, 7.528], [8.72, 2.779, 12.112], [6.161, 8.542, 7.83], [0.676, 4.146, 8.332], [5.095, 6.713, 11.807], [8.3, 8.687, 6.16], [2.06, 7.514, 8.313], [2.782, 2.344, 6.096], [4.407, 8.932, 12.891], [6.246, 7.569, 5.387], [6.214, 5.723, 7.295], [9.061, 8.507, 10.531], [0.918, 9.293, 9.878], [10.453, 5.541, 10.982], [2.756, 3.814, 5.408], [6.211, 10.37, 6.013], [7.061, 2.47, 10.146], [10.495, 1.789, 7.648], [9.468, 9.701, 8.166], [2.093, 6.323, 6.003], [4.251, 1.66, 5.874], [5.323, 8.879, 10.335], [1.355, 2.249, 10.028], [6.992, 6.898, 9.951], [6.706, 8.83, 6.333], [8.045, 3.649, 6.029], [4.409, 8.166, 11.502], [5.674, 2.378, 17.151], [3.29, 5.213, 5.991], [8.867, 0.595, 13.324], [0.572, 1.774, 12.408], [4.672, 6.699, 9.045], [4.323, 2.111, 12.094], [5.302, 4.012, 9.252], [7.49, 7.6, 12.432], [9.644, 6.357, 12.078], [1.117, 7.121, 7.042], [9.543, 1.38, 12.051], [1.428, 1.684, 5.448], [7.371, 4.934, 5.2], [9.78, 4.975, 8.294], [1.439, 2.843, 11.543], [6.162, 5.963, 5.689], [6.855, 2.518, 6.052], [9.676, 9.382, 6.596], [8.59, 4.231, 7.469], [10.389, 1.69, 6.016], [5.851, 7.815, 9.223], [3.717, 4.89, 7.521], [0.492, 8.458, 6.35], [6.679, 6.505, 11.524], [9.364, 5.116, 9.838], [5.6, 2.412, 9.444], [9.045, 7.857, 12.019], [4.343, 8.609, 23.032], [4.242, 3.835, 17.773], [2.642, 0.011, 17.406], [5.689, 2.859, 12.592], [2.594, 2.208, 22.602], [2.595, 7.457, 22.6], [9.57, 5.323, 15.756], [7.846, 6.168, 22.968], [2.974, 8.023, 17.961], [4.343, 4.793, 21.502], [6.094, 7.456, 22.6], [6.291, -0.041, 13.976], [4.447, -0.208, 19.244], [4.272, 2.408, 19.226], [7.939, 2.136, 18.528], [0.848, 10.044, 21.501], [9.614, 9.748, 17.721], [10.094, 6.813, 14.626], [0.842, 3.359, 23.026], [6.093, 8.924, 21.212], [2.52, 1.3, 18.94], [6.078, 1.117, 18.837], [6.271, 6.208, 18.913], [1.132, 9.12, 17.606], [7.43, 3.378, 16.974], [7.798, 4.935, 19.382], [0.845, 6.169, 22.968], [4.345, 0.919, 22.974], [2.595, 3.672, 21.21], [7.795, 8.793, 17.781], [4.416, 9.314, 17.344], [9.596, 8.927, 21.208], [2.596, 0.946, 21.02], [9.597, 6.198, 21.014], [9.594, 2.206, 22.595], [0.845, 8.611, 23.026], [9.605, 0.956, 18.858], [7.841, 3.357, 23.021], [6.091, 0.944, 21.014], [7.845, 0.917, 22.965], [9.533, 6.024, 18.882], [2.391, 6.267, 18.828], [6.094, 6.195, 21.017], [7.775, -0.246, 19.386], [6.092, 2.207, 22.595], [9.594, 3.676, 21.207], [9.6, 0.948, 21.012], [0.844, 4.792, 21.5], [2.597, 6.194, 21.017], [7.844, 10.041, 21.499], [0.948, -0.217, 19.363], [4.344, 3.36, 23.028], [2.442, 2.692, 17.344], [7.843, 4.793, 21.5], [4.344, 10.042, 21.506], [0.842, 5.06, 19.409], [5.828, 7.782, 17.724], [11.176, 2.314, 19.057], [2.873, 5.22, 17.291], [6.312, -0.264, 17.33], [2.597, 8.921, 21.208], [9.596, 7.459, 22.596], [7.928, 7.496, 19.272], [4.344, 6.168, 22.972], [0.844, 0.918, 22.972], [6.092, 3.674, 21.206], [11.102, 7.351, 18.436], [7.845, 8.609, 23.025], [0.828, 9.124, 15.622], [11.192, 4.044, 15.751], [6.051, 4.848, 17.389], [4.24, 9.701, 15.376], [10.022, 8.515, 14.709], [11.169, 3.095, 17.184], [8.798, 6.749, 17.051], [7.153, 5.013, 11.82], [7.796, 1.556, 15.664], [10.295, 1.732, 16.822], [8.454, 9.247, 15.384], [9.583, 4.278, 17.602], [7.13, 3.304, 11.682], [4.034, 0.932, 13.163], [7.824, 0.275, 14.659], [4.366, 5.256, 19.353], [8.028, 4.281, 15.309]]}, "run_times": ["melt and quench of 2 cells with the learned potential PET-MAD, 64 runs (157 atoms): 1,964 to 4,456 s each on 4 vCPUs (AMD EPYC, Intel Xeon).", "r²SCAN relaxation, 128 runs (157 atoms): 90 to 927 s each on 16 vCPUs (AMD EPYC, Intel Xeon).", "HSE06 single point, 4 runs (157 atoms): 409 to 701 s each on 16 vCPUs (AMD EPYC)."]}